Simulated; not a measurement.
{"formula": "Rb2Be3Se4", "space_group": "Ibam", "property": "electric field gradients and quadrupole couplings", "method": {"name": "r²SCAN", "program": "dft", "known_error": "In our tests on 74 crystals, 83 quadrupole couplings of various elements lay typically 10% from the measured ones, and within 25% four times in five, though small ones can be far off."}, "notes": ["The gradients are for atoms at rest. Vzz is the tensor's principal value of largest size. A coupling is the size of eQVzz/h, for the isotope's tabulated quadrupole moment Q (Stone, IAEA, INDC(NDS)-0833, 2021). A site's number counts its element's sites in the structure's order.", "The remaining notes are on the crystal's structure and ground state.", "The gap in r²SCAN is typically 20 to 30% too narrow, by our tests."], "caution": "Some of these results are doubtful; see the notes after them.", "values": {"sites": {"Rb": {"Vzz_1e21_V_per_m2": -2.95, "asymmetry": 0.43, "Vzz_axis": "along c", "isotope": "87Rb", "quadrupole_coupling_size_MHz": 9.53, "highest_NQR_line_MHz": 4.91}, "Be1": {"Vzz_1e21_V_per_m2": 0.072, "asymmetry": 0.63, "isotope": "9Be", "quadrupole_coupling_size_MHz": 0.093, "highest_NQR_line_MHz": 0.049}, "Be2": {"Vzz_1e21_V_per_m2": 0.033, "asymmetry": 0.58, "isotope": "9Be", "quadrupole_coupling_size_MHz": 0.042, "highest_NQR_line_MHz": 0.022}, "Se": {"Vzz_1e21_V_per_m2": -7.35, "asymmetry": 0.81}}}, "structure": {"cell": {"a": 5.517, "b": 10.903, "c": 13.787}, "sites": [["Rb", "8j", 0.2331, 0.3779, 0], ["Be", "4a", 0, 0, 0.25], ["Be", "8g", 0, 0.2639, 0.25], ["Se", "16k", 0.2268, 0.1314, 0.1601]], "relaxed_in": "r²SCAN", "starting_structure": "a calculated one from the Open Quantum Materials Database"}, "ground_state": {"method": "r²SCAN", "program": "dft", "energy_above_hull_meV_per_atom": 0, "magnetic_order": "none"}, "notes_on_the_results": {"notes": ["Where the asymmetry is near 1, Vzz's sign and axis say little."]}, "run_times": {"this_property": ["r²SCAN single point with electric field gradients (18 atoms, 135 k-points): 5 s on 16 vCPUs (AMD EPYC)."]}}